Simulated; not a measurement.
{"material": "amorphous Hf₀.₈Ti₀.₂O₂ on GaN", "family": "amorphous insulators on GaN and silicon carbide", "design": {"channel": "GaN", "host": "Hf", "guest": "Ti", "share": 0.2, "nitrogen": 0}, "what": "one periodic stack of amorphous Hf₀.₈Ti₀.₂O₂ and GaN(0001), with two interfaces", "formula": "Ga120Hf28Ti7H18N120O79", "method": "Quenched from the melt with the learned potential PET-MAD, and partly relaxed in r²SCAN with the channel's inner planes held. The barriers use this stack's line-up, HSE06 edges for the channel, and dielectric-dependent PBE0 edges for the vibrating glass. The channel is two mirrored halves, whose backs are capped with hydrogen and face each other across a gap.", "check_against_measurements": {"summary": "Barriers for holes were compared with 18 photoemission values from three groups, mostly of simple oxides on GaN. A change of insulator within one group's values was 0.63 eV off, against 1.03 eV for predicting no change, but among the metal oxides alone it was hardly better than predicting no change. Barriers for electrons failed the same check (1.6 eV off, no better than no change), and oxynitrides, the interface's own dipole and the other properties are unchecked.", "properties": {"barrier for holes": {"bar": "missed, with an error in a change of 0.63 eV, where 0.5 was allowed and predicting no change gives 1.03", "least_change_taken_as_resolved": "0.65 eV"}}, "failed": {"barrier for electrons": "an error in a change of 1.63 eV, against a bar of 0.50 and 1.60 for predicting no change"}}, "known_limit": "Against 12 measured cases on GaN and SiC, ten of this method's conduction edges were within about 0.8 eV, as often high as low. MgO's was about 3 eV too low, and that of an oxide of Al and Ti 1.5 eV too high. So a change in the barrier for electrons between insulators was no better than predicting none.", "caveats": ["By our own rule, a cell is partly crystallised if its cations' strongest Bragg peak is over half a perfect crystal's. Glassy ones have 0.15 to 0.4 of it, and some lie between.", "The hybrid's gaps of these glasses can miss those of real films by about 2 eV either way. Silica's is 9.9 eV against a measured 8.9 (Afanas'ev and Stesmans, 2000), and MgO's barriers on GaN are 2.3 eV for holes and 0.1 for electrons, against a measured 1.2 and 2.8 (Supardan and colleagues, 2019)."], "against_photoemission": "This very pair wasn't compared. In the check's HfO₂ on GaN, the barrier for holes is 0.31 eV above the median of 2 series of measurements (whose values span 1.3 eV). This design may miss by another amount.", "quench_ps": 13.8, "partly_crystallised": false, "strongest_bragg_peak_of_the_cations": 0.33, "barriers_ev": {"electrons": 1.365, "holes": 1.077}, "r2scan_gap_at_one_k_point_ev": 2.33, "largest_force_left_ev_angstrom": 0.088, "structure_from_learned_potential": {"lattice_angstrom": [[9.567, 5.524, 0.0], [-9.567, 5.524, 0.0], [0.0, 0.0, 44.322]], "sites_fractional": [["Ga", 0.998, 0.4983, 0.6305], ["Ga", 0.1639, 0.8318, 0.6342], ["Ga", 0.9919, 0.9997, 0.6314], ["Ga", 0.1591, 0.3297, 0.632], ["Ga", 0.3298, 0.6682, 0.6325], ["Ga", 0.3272, 0.1648, 0.6334], ["Ga", 0.4888, 0.4993, 0.6361], ["Ga", 0.661, 0.8309, 0.635], ["Ga", 0.4916, 0.9994, 0.6325], ["Ga", 0.6616, 0.3347, 0.6328], ["Ga", 0.8269, 0.6631, 0.6323], ["Ga", 0.8234, 0.166, 0.6288], ["N", 0.1642, 0.6685, 0.6178], ["N", 0.3251, 0.9988, 0.6184], ["N", 0.1611, 0.1634, 0.618], ["N", 0.3254, 0.4987, 0.6188], ["N", 0.4979, 0.8348, 0.6191], ["N", 0.4935, 0.3348, 0.6201], ["N", 0.6582, 0.6619, 0.6196], ["N", 0.8239, 0.9968, 0.6176], ["N", 0.657, 0.1674, 0.6172], ["N", 0.83, 0.499, 0.6183], ["N", 0.9959, 0.8321, 0.6198], ["N", 0.9949, 0.3306, 0.6171], ["Ga", 0.1672, 0.6678, 0.5742], ["Ga", 0.3322, 0.9999, 0.5745], ["Ga", 0.1664, 0.1661, 0.5742], ["Ga", 0.3328, 0.4999, 0.5747], ["Ga", 0.5005, 0.8337, 0.5748], ["Ga", 0.499, 0.3341, 0.5753], ["Ga", 0.6648, 0.6658, 0.5752], ["Ga", 0.8315, 0.9986, 0.574], ["Ga", 0.6647, 0.1669, 0.5737], ["Ga", 0.8327, 0.4998, 0.5742], ["Ga", 0.0003, 0.8331, 0.5749], ["Ga", 0.0001, 0.3333, 0.5735], ["N", 0.0, 0.5, 0.56], ["N", 0.1667, 0.8333, 0.56], ["N", 0.0, 0.0, 0.56], ["N", 0.1667, 0.3333, 0.56], ["N", 0.3333, 0.6667, 0.56], ["N", 0.3333, 0.1667, 0.56], ["N", 0.5, 0.5, 0.56], ["N", 0.6667, 0.8333, 0.56], ["N", 0.5, 0.0, 0.56], ["N", 0.6667, 0.3333, 0.56], ["N", 0.8333, 0.6667, 0.56], ["N", 0.8333, 0.1667, 0.56], ["Ga", 0.0, 0.5, 0.5158], ["Ga", 0.1667, 0.8333, 0.5158], ["Ga", 0.0, 0.0, 0.5158], ["Ga", 0.1667, 0.3333, 0.5158], ["Ga", 0.3333, 0.6667, 0.5158], ["Ga", 0.3333, 0.1667, 0.5158], ["Ga", 0.5, 0.5, 0.5158], ["Ga", 0.6667, 0.8333, 0.5158], ["Ga", 0.5, 0.0, 0.5158], ["Ga", 0.6667, 0.3333, 0.5158], ["Ga", 0.8333, 0.6667, 0.5158], ["Ga", 0.8333, 0.1667, 0.5158], ["N", 0.1667, 0.6667, 0.5014], ["N", 0.3333, 1.0, 0.5014], ["N", 0.1667, 0.1667, 0.5014], ["N", 0.3333, 0.5, 0.5014], ["N", 0.5, 0.8333, 0.5014], ["N", 0.5, 0.3333, 0.5014], ["N", 0.6667, 0.6667, 0.5014], ["N", 0.8333, 1.0, 0.5014], ["N", 0.6667, 0.1667, 0.5014], ["N", 0.8333, 0.5, 0.5014], ["N", 0.0, 0.8333, 0.5014], ["N", 1.0, 0.3333, 0.5014], ["Ga", 0.1667, 0.6667, 0.4572], ["Ga", 0.3333, 1.0, 0.4572], ["Ga", 0.1667, 0.1667, 0.4572], ["Ga", 0.3333, 0.5, 0.4572], ["Ga", 0.5, 0.8333, 0.4572], ["Ga", 0.5, 0.3333, 0.4572], ["Ga", 0.6667, 0.6667, 0.4572], ["Ga", 0.8333, 1.0, 0.4572], ["Ga", 0.6667, 0.1667, 0.4572], ["Ga", 0.8333, 0.5, 0.4572], ["Ga", 0.0, 0.8333, 0.4572], ["Ga", 1.0, 0.3333, 0.4572], ["N", 0.0, 0.5, 0.4428], ["N", 0.1667, 0.8333, 0.4428], ["N", 0.0, 0.0, 0.4428], ["N", 0.1667, 0.3333, 0.4428], ["N", 0.3333, 0.6667, 0.4428], ["N", 0.3333, 0.1667, 0.4428], ["N", 0.5, 0.5, 0.4428], ["N", 0.6667, 0.8333, 0.4428], ["N", 0.5, 0.0, 0.4428], ["N", 0.6667, 0.3333, 0.4428], ["N", 0.8333, 0.6667, 0.4428], ["N", 0.8333, 0.1667, 0.4428], ["Ga", 0.0, 0.5, 0.3986], ["Ga", 0.1667, 0.8333, 0.3986], ["Ga", 0.0, 0.0, 0.3986], ["Ga", 0.1667, 0.3333, 0.3986], ["Ga", 0.3333, 0.6667, 0.3986], ["Ga", 0.3333, 0.1667, 0.3986], ["Ga", 0.5, 0.5, 0.3986], ["Ga", 0.6667, 0.8333, 0.3986], ["Ga", 0.5, 0.0, 0.3986], ["Ga", 0.6667, 0.3333, 0.3986], ["Ga", 0.8333, 0.6667, 0.3986], ["Ga", 0.8333, 0.1667, 0.3986], ["N", 0.1667, 0.6667, 0.3842], ["N", 0.3333, 1.0, 0.3842], ["N", 0.1667, 0.1667, 0.3842], ["N", 0.3333, 0.5, 0.3842], ["N", 0.5, 0.8333, 0.3842], ["N", 0.5, 0.3333, 0.3842], ["N", 0.6667, 0.6667, 0.3842], ["N", 0.8333, 1.0, 0.3842], ["N", 0.6667, 0.1667, 0.3842], ["N", 0.8333, 0.5, 0.3842], ["N", 0.0, 0.8333, 0.3842], ["N", 1.0, 0.3333, 0.3842], ["H", 0.3333, 1.0, 0.3612], ["H", 0.1667, 0.1667, 0.3612], ["H", 0.3333, 0.5, 0.3612], ["H", 0.5, 0.8333, 0.3612], ["H", 0.6667, 0.6667, 0.3612], ["H", 0.6667, 0.1667, 0.3612], ["H", 0.8333, 0.5, 0.3612], ["H", 0.0, 0.8333, 0.3612], ["H", 1.0, 0.3333, 0.3612], ["Ga", 0.0029, 0.5027, 0.0009], ["Ga", 0.1687, 0.8354, 0.9998], ["Ga", 0.0003, 0.9998, 0.0001], ["Ga", 0.1647, 0.3364, 0.0035], ["Ga", 0.3376, 0.6704, 0.9994], ["Ga", 0.3305, 0.1665, 0.0004], ["Ga", 0.4997, 0.498, 0.9999], ["Ga", 0.6684, 0.8301, 0.9994], ["Ga", 0.4966, 0.0024, 0.0006], ["Ga", 0.672, 0.3331, 0.9995], ["Ga", 0.8323, 0.6631, 0.0007], ["Ga", 0.8313, 0.1631, 0.0001], ["N", 0.17, 0.6703, 0.0145], ["N", 0.3307, 0.0006, 0.0153], ["N", 0.1642, 0.1672, 0.0151], ["N", 0.3355, 0.5024, 0.015], ["N", 0.504, 0.8372, 0.0134], ["N", 0.5021, 0.3308, 0.0134], ["N", 0.6673, 0.6644, 0.015], ["N", 0.8339, 0.9982, 0.0144], ["N", 0.6664, 0.1652, 0.0148], ["N", 0.835, 0.5, 0.0149], ["N", 0.9992, 0.8322, 0.0139], ["N", 0.9943, 0.332, 0.0152], ["Ga", 0.1675, 0.6676, 0.0584], ["Ga", 0.3329, 1.0, 0.0589], ["Ga", 0.1663, 0.1662, 0.059], ["Ga", 0.3345, 0.5011, 0.0588], ["Ga", 0.5008, 0.834, 0.058], ["Ga", 0.5006, 0.333, 0.058], ["Ga", 0.6669, 0.6665, 0.0586], ["Ga", 0.8332, 0.9996, 0.0584], ["Ga", 0.6668, 0.1667, 0.0586], ["Ga", 0.8335, 0.4999, 0.0587], ["Ga", 0.0, 0.8332, 0.0583], ["Ga", 0.9984, 0.3329, 0.059], ["N", 0.0, 0.5, 0.073], ["N", 0.1667, 0.8333, 0.073], ["N", 0.0, 0.0, 0.073], ["N", 0.1667, 0.3333, 0.073], ["N", 0.3333, 0.6667, 0.073], ["N", 0.3333, 0.1667, 0.073], ["N", 0.5, 0.5, 0.073], ["N", 0.6667, 0.8333, 0.073], ["N", 0.5, 0.0, 0.073], ["N", 0.6667, 0.3333, 0.073], ["N", 0.8333, 0.6667, 0.073], ["N", 0.8333, 0.1667, 0.073], ["Ga", 0.0, 0.5, 0.1172], ["Ga", 0.1667, 0.8333, 0.1172], ["Ga", 0.0, 0.0, 0.1172], ["Ga", 0.1667, 0.3333, 0.1172], ["Ga", 0.3333, 0.6667, 0.1172], ["Ga", 0.3333, 0.1667, 0.1172], ["Ga", 0.5, 0.5, 0.1172], ["Ga", 0.6667, 0.8333, 0.1172], ["Ga", 0.5, 0.0, 0.1172], ["Ga", 0.6667, 0.3333, 0.1172], ["Ga", 0.8333, 0.6667, 0.1172], ["Ga", 0.8333, 0.1667, 0.1172], ["N", 0.1667, 0.6667, 0.1316], ["N", 0.3333, 1.0, 0.1316], ["N", 0.1667, 0.1667, 0.1316], ["N", 0.3333, 0.5, 0.1316], ["N", 0.5, 0.8333, 0.1316], ["N", 0.5, 0.3333, 0.1316], ["N", 0.6667, 0.6667, 0.1316], ["N", 0.8333, 1.0, 0.1316], ["N", 0.6667, 0.1667, 0.1316], ["N", 0.8333, 0.5, 0.1316], ["N", 0.0, 0.8333, 0.1316], ["N", 1.0, 0.3333, 0.1316], ["Ga", 0.1667, 0.6667, 0.1758], ["Ga", 0.3333, 1.0, 0.1758], ["Ga", 0.1667, 0.1667, 0.1758], ["Ga", 0.3333, 0.5, 0.1758], ["Ga", 0.5, 0.8333, 0.1758], ["Ga", 0.5, 0.3333, 0.1758], ["Ga", 0.6667, 0.6667, 0.1758], ["Ga", 0.8333, 1.0, 0.1758], ["Ga", 0.6667, 0.1667, 0.1758], ["Ga", 0.8333, 0.5, 0.1758], ["Ga", 0.0, 0.8333, 0.1758], ["Ga", 1.0, 0.3333, 0.1758], ["N", 0.0, 0.5, 0.1902], ["N", 0.1667, 0.8333, 0.1902], ["N", 0.0, 0.0, 0.1902], ["N", 0.1667, 0.3333, 0.1902], ["N", 0.3333, 0.6667, 0.1902], ["N", 0.3333, 0.1667, 0.1902], ["N", 0.5, 0.5, 0.1902], ["N", 0.6667, 0.8333, 0.1902], ["N", 0.5, 0.0, 0.1902], ["N", 0.6667, 0.3333, 0.1902], ["N", 0.8333, 0.6667, 0.1902], ["N", 0.8333, 0.1667, 0.1902], ["Ga", 0.0, 0.5, 0.2344], ["Ga", 0.1667, 0.8333, 0.2344], ["Ga", 0.0, 0.0, 0.2344], ["Ga", 0.1667, 0.3333, 0.2344], ["Ga", 0.3333, 0.6667, 0.2344], ["Ga", 0.3333, 0.1667, 0.2344], ["Ga", 0.5, 0.5, 0.2344], ["Ga", 0.6667, 0.8333, 0.2344], ["Ga", 0.5, 0.0, 0.2344], ["Ga", 0.6667, 0.3333, 0.2344], ["Ga", 0.8333, 0.6667, 0.2344], ["Ga", 0.8333, 0.1667, 0.2344], ["N", 0.1667, 0.6667, 0.2488], ["N", 0.3333, 1.0, 0.2488], ["N", 0.1667, 0.1667, 0.2488], ["N", 0.3333, 0.5, 0.2488], ["N", 0.5, 0.8333, 0.2488], ["N", 0.5, 0.3333, 0.2488], ["N", 0.6667, 0.6667, 0.2488], ["N", 0.8333, 1.0, 0.2488], ["N", 0.6667, 0.1667, 0.2488], ["N", 0.8333, 0.5, 0.2488], ["N", 0.0, 0.8333, 0.2488], ["N", 1.0, 0.3333, 0.2488], ["H", 0.3333, 1.0, 0.2718], ["H", 0.1667, 0.1667, 0.2718], ["H", 0.3333, 0.5, 0.2718], ["H", 0.5, 0.8333, 0.2718], ["H", 0.6667, 0.6667, 0.2718], ["H", 0.6667, 0.1667, 0.2718], ["H", 0.8333, 0.5, 0.2718], ["H", 0.0, 0.8333, 0.2718], ["H", 1.0, 0.3333, 0.2718], ["O", 0.8021, 0.1241, 0.9585], ["Hf", 0.4343, 0.9458, 0.7631], ["Hf", 0.7847, 0.5072, 0.7081], ["O", 0.1484, 0.3456, 0.9622], ["Ti", 0.4143, 0.9769, 0.8336], ["O", 0.4838, 0.0263, 0.673], ["Hf", 0.0975, 0.4844, 0.8638], ["O", 0.8234, 0.6581, 0.6747], ["O", 0.9501, 0.9945, 0.6727], ["O", 0.1581, 0.6818, 0.853], ["O", 0.8431, 0.6498, 0.9576], ["O", 0.9936, 0.3549, 0.766], ["O", 0.4241, 0.0779, 0.7958], ["Hf", 0.0782, 0.077, 0.7568], ["Ti", 0.5338, 0.7691, 0.8225], ["O", 0.058, 0.917, 0.7829], ["O", 0.7749, 0.3375, 0.7263], ["O", 0.6142, 0.4587, 0.7303], ["Hf", 0.8702, 0.4785, 0.9278], ["O", 0.2468, 0.8553, 0.7421], ["O", 0.2662, 0.4029, 0.9128], ["Ti", 0.1468, 0.6425, 0.6948], ["O", 0.5026, 0.1675, 0.9098], ["Hf", 0.3214, 0.0294, 0.929], ["O", 0.0244, 0.4485, 0.9053], ["O", 0.8912, 0.9886, 0.7282], ["O", 0.8371, 0.69, 0.7367], ["O", 0.6585, 0.8046, 0.6765], ["O", 0.1756, 0.2605, 0.7813], ["Hf", 0.6533, 0.149, 0.9337], ["O", 0.1028, 0.2552, 0.7267], ["O", 0.6488, 0.7352, 0.7287], ["Hf", 0.2005, 0.0993, 0.8612], ["O", 0.652, 0.0541, 0.7766], ["O", 0.9895, 0.668, 0.9045], ["O", 0.6684, 0.4259, 0.8408], ["O", 0.2262, 0.5811, 0.7249], ["O", 0.442, 0.4906, 0.6773], ["O", 0.7793, 0.6619, 0.7955], ["Hf", 0.6071, 0.337, 0.882], ["O", 0.7085, 0.8439, 0.836], ["O", 0.3751, 0.4793, 0.7335], ["Hf", 0.4467, 0.6626, 0.7081], ["O", 0.1318, 0.9255, 0.8989], ["O", 0.5264, 0.1573, 0.8482], ["O", 0.2668, 0.5278, 0.7876], ["O", 0.3365, 0.6731, 0.9583], ["O", 0.4912, 0.4313, 0.7914], ["O", 0.0697, 0.919, 0.7202], ["Hf", 0.1931, 0.5191, 0.9352], ["O", 0.591, 0.7502, 0.7832], ["Ti", 0.0827, 0.7733, 0.869], ["Ti", 0.3911, 0.512, 0.8811], ["Hf", 0.1658, 0.2113, 0.9332], ["O", 0.0282, 0.5047, 0.6713], ["Ti", 0.1775, 0.4328, 0.7552], ["O", 0.9994, 0.9992, 0.9569], ["O", 0.7174, 0.3555, 0.7888], ["O", 0.4809, 0.0407, 0.96], ["O", 0.016, 0.0127, 0.8447], ["O", 0.7234, 0.3328, 0.9591], ["O", 0.5348, 0.6734, 0.9013], ["O", 0.0239, 0.518, 0.9594], ["Hf", 0.6316, 0.5913, 0.763], ["O", 0.4815, 0.0929, 0.7286], ["O", 0.6755, 0.3435, 0.6749], ["O", 0.4973, 0.8417, 0.7347], ["Hf", 0.9458, 0.1505, 0.6963], ["Hf", 0.2973, 0.3155, 0.7028], ["O", 0.7656, 0.1114, 0.7256], ["Ti", 0.4594, 0.815, 0.8963], ["Hf", 0.7064, 0.9257, 0.7542], ["Hf", 0.6435, 0.1656, 0.6976], ["O", 0.4849, 0.8718, 0.8568], ["O", 0.2056, 0.3868, 0.8524], ["Hf", 0.5263, 0.281, 0.8112], ["O", 0.5173, 0.5068, 0.9593], ["O", 0.7612, 0.3038, 0.9017], ["Hf", 0.8299, 0.8153, 0.7004], ["O", 0.2712, 0.159, 0.7328], ["O", 0.1841, 0.8253, 0.6766], ["O", 0.2916, 0.6231, 0.8927], ["O", 0.3131, 0.1633, 0.6756], ["O", 0.8092, 0.174, 0.6705], ["O", 0.1688, 0.8655, 0.958], ["O", 0.244, 0.9482, 0.8477], ["Hf", 0.0374, 0.7582, 0.7544], ["O", 0.708, 0.5057, 0.9096], ["O", 0.3549, 0.8815, 0.9086], ["Hf", 0.8223, 0.985, 0.9291], ["Hf", 0.9935, 0.8183, 0.9335], ["O", 0.8331, 0.8202, 0.9117], ["Hf", 0.8618, 0.5383, 0.817], ["Hf", 0.307, 0.3989, 0.8124], ["O", 0.1365, 0.29, 0.6731], ["Hf", 0.8827, 0.8668, 0.8166], ["O", 0.0018, 0.6165, 0.7848], ["O", 0.3336, 0.6828, 0.6743], ["O", 0.0009, 0.6153, 0.7196], ["O", 0.441, 0.5934, 0.8384], ["O", 0.6432, 0.974, 0.9118], ["O", 0.2751, 0.1707, 0.9024], ["Hf", 0.7937, 0.2568, 0.764], ["O", 0.694, 0.8146, 0.9587], ["O", 0.4176, 0.8476, 0.804], ["O", 0.9332, 0.4286, 0.8388], ["O", 0.2946, 0.159, 0.9593], ["Hf", 0.6525, 0.6381, 0.9315], ["O", 0.9938, 0.1319, 0.9088], ["O", 0.3316, 0.2354, 0.8305], ["Hf", 0.2786, 0.0041, 0.7066], ["O", 0.9387, 0.7265, 0.8426], ["O", 0.8738, 0.9927, 0.7835], ["O", 0.4708, 0.4097, 0.8798]]}, "structure_after_r2scan": {"lattice_angstrom": [[9.567, 5.524, 0.0], [-9.567, 5.524, 0.0], [0.0, 0.0, 44.322]], "sites_fractional": [["Ga", 0.002, 0.4992, 0.6308], ["Ga", 0.1682, 0.8324, 0.6346], ["Ga", 0.9962, 0.9998, 0.6312], ["Ga", 0.1633, 0.3304, 0.6323], ["Ga", 0.3341, 0.6691, 0.6326], ["Ga", 0.3311, 0.1655, 0.6334], ["Ga", 0.4931, 0.4999, 0.636], ["Ga", 0.6648, 0.8313, 0.6348], ["Ga", 0.4954, 0.0007, 0.6331], ["Ga", 0.6662, 0.3352, 0.6331], ["Ga", 0.8307, 0.6633, 0.632], ["Ga", 0.8278, 0.166, 0.6289], ["N", 0.1681, 0.6692, 0.6179], ["N", 0.329, 0.9994, 0.6186], ["N", 0.1651, 0.1643, 0.618], ["N", 0.3293, 0.4994, 0.6188], ["N", 0.5016, 0.8362, 0.6192], ["N", 0.498, 0.3354, 0.6201], ["N", 0.6621, 0.6626, 0.6194], ["N", 0.828, 0.9971, 0.6176], ["N", 0.6612, 0.1678, 0.6175], ["N", 0.8339, 0.4993, 0.6182], ["N", 1.0, 0.8323, 0.6197], ["N", 0.9988, 0.3315, 0.6173], ["Ga", 0.1676, 0.6679, 0.5743], ["Ga", 0.3325, 0.9998, 0.5747], ["Ga", 0.1669, 0.1664, 0.5743], ["Ga", 0.3332, 0.5001, 0.5748], ["Ga", 0.5009, 0.8342, 0.575], ["Ga", 0.4997, 0.3342, 0.5754], ["Ga", 0.6652, 0.6658, 0.5751], ["Ga", 0.8319, 0.9986, 0.574], ["Ga", 0.6651, 0.1668, 0.574], ["Ga", 0.8332, 0.4997, 0.5742], ["Ga", 0.0008, 0.8331, 0.5749], ["Ga", 0.0007, 0.3334, 0.5737], ["N", 0.0, 0.5, 0.56], ["N", 0.1667, 0.8333, 0.56], ["N", 0.0, 0.0, 0.56], ["N", 0.1667, 0.3333, 0.56], ["N", 0.3333, 0.6667, 0.56], ["N", 0.3333, 0.1667, 0.56], ["N", 0.5, 0.5, 0.56], ["N", 0.6667, 0.8333, 0.56], ["N", 0.5, 0.0, 0.56], ["N", 0.6667, 0.3333, 0.56], ["N", 0.8333, 0.6667, 0.56], ["N", 0.8333, 0.1667, 0.56], ["Ga", 0.0, 0.5, 0.5158], ["Ga", 0.1667, 0.8333, 0.5158], ["Ga", 0.0, 0.0, 0.5158], ["Ga", 0.1667, 0.3333, 0.5158], ["Ga", 0.3333, 0.6667, 0.5158], ["Ga", 0.3333, 0.1667, 0.5158], ["Ga", 0.5, 0.5, 0.5158], ["Ga", 0.6667, 0.8333, 0.5158], ["Ga", 0.5, 0.0, 0.5158], ["Ga", 0.6667, 0.3333, 0.5158], ["Ga", 0.8333, 0.6667, 0.5158], ["Ga", 0.8333, 0.1667, 0.5158], ["N", 0.1667, 0.6667, 0.5014], ["N", 0.3333, 1.0, 0.5014], ["N", 0.1667, 0.1667, 0.5014], ["N", 0.3333, 0.5, 0.5014], ["N", 0.5, 0.8333, 0.5014], ["N", 0.5, 0.3333, 0.5014], ["N", 0.6667, 0.6667, 0.5014], ["N", 0.8333, 1.0, 0.5014], ["N", 0.6667, 0.1667, 0.5014], ["N", 0.8333, 0.5, 0.5014], ["N", 0.0, 0.8333, 0.5014], ["N", 1.0, 0.3333, 0.5014], ["Ga", 0.1667, 0.6667, 0.4572], ["Ga", 0.3333, 1.0, 0.4572], ["Ga", 0.1667, 0.1667, 0.4572], ["Ga", 0.3333, 0.5, 0.4572], ["Ga", 0.5, 0.8333, 0.4572], ["Ga", 0.5, 0.3333, 0.4572], ["Ga", 0.6667, 0.6667, 0.4572], ["Ga", 0.8333, 1.0, 0.4572], ["Ga", 0.6667, 0.1667, 0.4572], ["Ga", 0.8333, 0.5, 0.4572], ["Ga", 0.0, 0.8333, 0.4572], ["Ga", 1.0, 0.3333, 0.4572], ["N", 0.0, 0.5, 0.4428], ["N", 0.1667, 0.8333, 0.4428], ["N", 0.0, 0.0, 0.4428], ["N", 0.1667, 0.3333, 0.4428], ["N", 0.3333, 0.6667, 0.4428], ["N", 0.3333, 0.1667, 0.4428], ["N", 0.5, 0.5, 0.4428], ["N", 0.6667, 0.8333, 0.4428], ["N", 0.5, 0.0, 0.4428], ["N", 0.6667, 0.3333, 0.4428], ["N", 0.8333, 0.6667, 0.4428], ["N", 0.8333, 0.1667, 0.4428], ["Ga", 0.0, 0.5, 0.3986], ["Ga", 0.1667, 0.8333, 0.3986], ["Ga", 0.0, 0.0, 0.3986], ["Ga", 0.1667, 0.3333, 0.3986], ["Ga", 0.3333, 0.6667, 0.3986], ["Ga", 0.3333, 0.1667, 0.3986], ["Ga", 0.5, 0.5, 0.3986], ["Ga", 0.6667, 0.8333, 0.3986], ["Ga", 0.5, 0.0, 0.3986], ["Ga", 0.6667, 0.3333, 0.3986], ["Ga", 0.8333, 0.6667, 0.3986], ["Ga", 0.8333, 0.1667, 0.3986], ["N", 0.1667, 0.6667, 0.3842], ["N", 0.3333, 1.0, 0.3842], ["N", 0.1667, 0.1667, 0.3842], ["N", 0.3333, 0.5, 0.3842], ["N", 0.5, 0.8333, 0.3842], ["N", 0.5, 0.3333, 0.3842], ["N", 0.6667, 0.6667, 0.3842], ["N", 0.8333, 1.0, 0.3842], ["N", 0.6667, 0.1667, 0.3842], ["N", 0.8333, 0.5, 0.3842], ["N", 0.0, 0.8333, 0.3842], ["N", 1.0, 0.3333, 0.3842], ["H", 0.3333, 1.0, 0.3612], ["H", 0.1667, 0.1667, 0.3612], ["H", 0.3333, 0.5, 0.3612], ["H", 0.5, 0.8333, 0.3612], ["H", 0.6667, 0.6667, 0.3612], ["H", 0.6667, 0.1667, 0.3612], ["H", 0.8333, 0.5, 0.3612], ["H", 0.0, 0.8333, 0.3612], ["H", 1.0, 0.3333, 0.3612], ["Ga", 0.0048, 0.5032, 0.0008], ["Ga", 0.1704, 0.8364, 0.9997], ["Ga", 0.0021, 0.0005, 0.9999], ["Ga", 0.1666, 0.3368, 0.0033], ["Ga", 0.3389, 0.6707, 0.9995], ["Ga", 0.3324, 0.1672, 0.0002], ["Ga", 0.502, 0.499, 0.9998], ["Ga", 0.6704, 0.8304, 0.9992], ["Ga", 0.4985, 0.0032, 0.0006], ["Ga", 0.6744, 0.3338, 0.9993], ["Ga", 0.8343, 0.6642, 0.0005], ["Ga", 0.8326, 0.1633, 0.0002], ["N", 0.1717, 0.6712, 0.0145], ["N", 0.3326, 0.0016, 0.0152], ["N", 0.1661, 0.1678, 0.015], ["N", 0.3373, 0.5027, 0.0149], ["N", 0.5058, 0.8379, 0.0133], ["N", 0.5041, 0.3314, 0.0133], ["N", 0.6692, 0.665, 0.015], ["N", 0.8357, 0.9986, 0.0144], ["N", 0.6681, 0.1659, 0.0148], ["N", 0.8371, 0.5009, 0.0148], ["N", 0.0011, 0.8333, 0.0139], ["N", 0.9963, 0.3325, 0.015], ["Ga", 0.1677, 0.6677, 0.0584], ["Ga", 0.3331, 0.0001, 0.0588], ["Ga", 0.1664, 0.1663, 0.0588], ["Ga", 0.3347, 0.5011, 0.0587], ["Ga", 0.5011, 0.8341, 0.0579], ["Ga", 0.5009, 0.3331, 0.0579], ["Ga", 0.6671, 0.6666, 0.0585], ["Ga", 0.8336, 0.9996, 0.0583], ["Ga", 0.6669, 0.1667, 0.0585], ["Ga", 0.8336, 0.5, 0.0586], ["Ga", 0.0001, 0.8333, 0.0582], ["Ga", 0.9986, 0.333, 0.0589], ["N", 0.0, 0.5, 0.073], ["N", 0.1667, 0.8333, 0.073], ["N", 0.0, 0.0, 0.073], ["N", 0.1667, 0.3333, 0.073], ["N", 0.3333, 0.6667, 0.073], ["N", 0.3333, 0.1667, 0.073], ["N", 0.5, 0.5, 0.073], ["N", 0.6667, 0.8333, 0.073], ["N", 0.5, 0.0, 0.073], ["N", 0.6667, 0.3333, 0.073], ["N", 0.8333, 0.6667, 0.073], ["N", 0.8333, 0.1667, 0.073], ["Ga", 0.0, 0.5, 0.1172], ["Ga", 0.1667, 0.8333, 0.1172], ["Ga", 0.0, 0.0, 0.1172], ["Ga", 0.1667, 0.3333, 0.1172], ["Ga", 0.3333, 0.6667, 0.1172], ["Ga", 0.3333, 0.1667, 0.1172], ["Ga", 0.5, 0.5, 0.1172], ["Ga", 0.6667, 0.8333, 0.1172], ["Ga", 0.5, 0.0, 0.1172], ["Ga", 0.6667, 0.3333, 0.1172], ["Ga", 0.8333, 0.6667, 0.1172], ["Ga", 0.8333, 0.1667, 0.1172], ["N", 0.1667, 0.6667, 0.1316], ["N", 0.3333, 1.0, 0.1316], ["N", 0.1667, 0.1667, 0.1316], ["N", 0.3333, 0.5, 0.1316], ["N", 0.5, 0.8333, 0.1316], ["N", 0.5, 0.3333, 0.1316], ["N", 0.6667, 0.6667, 0.1316], ["N", 0.8333, 1.0, 0.1316], ["N", 0.6667, 0.1667, 0.1316], ["N", 0.8333, 0.5, 0.1316], ["N", 0.0, 0.8333, 0.1316], ["N", 1.0, 0.3333, 0.1316], ["Ga", 0.1667, 0.6667, 0.1758], ["Ga", 0.3333, 1.0, 0.1758], ["Ga", 0.1667, 0.1667, 0.1758], ["Ga", 0.3333, 0.5, 0.1758], ["Ga", 0.5, 0.8333, 0.1758], ["Ga", 0.5, 0.3333, 0.1758], ["Ga", 0.6667, 0.6667, 0.1758], ["Ga", 0.8333, 1.0, 0.1758], ["Ga", 0.6667, 0.1667, 0.1758], ["Ga", 0.8333, 0.5, 0.1758], ["Ga", 0.0, 0.8333, 0.1758], ["Ga", 1.0, 0.3333, 0.1758], ["N", 0.0, 0.5, 0.1902], ["N", 0.1667, 0.8333, 0.1902], ["N", 0.0, 0.0, 0.1902], ["N", 0.1667, 0.3333, 0.1902], ["N", 0.3333, 0.6667, 0.1902], ["N", 0.3333, 0.1667, 0.1902], ["N", 0.5, 0.5, 0.1902], ["N", 0.6667, 0.8333, 0.1902], ["N", 0.5, 0.0, 0.1902], ["N", 0.6667, 0.3333, 0.1902], ["N", 0.8333, 0.6667, 0.1902], ["N", 0.8333, 0.1667, 0.1902], ["Ga", 0.0, 0.5, 0.2344], ["Ga", 0.1667, 0.8333, 0.2344], ["Ga", 0.0, 0.0, 0.2344], ["Ga", 0.1667, 0.3333, 0.2344], ["Ga", 0.3333, 0.6667, 0.2344], ["Ga", 0.3333, 0.1667, 0.2344], ["Ga", 0.5, 0.5, 0.2344], ["Ga", 0.6667, 0.8333, 0.2344], ["Ga", 0.5, 0.0, 0.2344], ["Ga", 0.6667, 0.3333, 0.2344], ["Ga", 0.8333, 0.6667, 0.2344], ["Ga", 0.8333, 0.1667, 0.2344], ["N", 0.1667, 0.6667, 0.2488], ["N", 0.3333, 1.0, 0.2488], ["N", 0.1667, 0.1667, 0.2488], ["N", 0.3333, 0.5, 0.2488], ["N", 0.5, 0.8333, 0.2488], ["N", 0.5, 0.3333, 0.2488], ["N", 0.6667, 0.6667, 0.2488], ["N", 0.8333, 1.0, 0.2488], ["N", 0.6667, 0.1667, 0.2488], ["N", 0.8333, 0.5, 0.2488], ["N", 0.0, 0.8333, 0.2488], ["N", 1.0, 0.3333, 0.2488], ["H", 0.3333, 1.0, 0.2718], ["H", 0.1667, 0.1667, 0.2718], ["H", 0.3333, 0.5, 0.2718], ["H", 0.5, 0.8333, 0.2718], ["H", 0.6667, 0.6667, 0.2718], ["H", 0.6667, 0.1667, 0.2718], ["H", 0.8333, 0.5, 0.2718], ["H", 0.0, 0.8333, 0.2718], ["H", 1.0, 0.3333, 0.2718], ["O", 0.8038, 0.1221, 0.9588], ["Hf", 0.4474, 0.9466, 0.7633], ["Hf", 0.8003, 0.5089, 0.7077], ["O", 0.1542, 0.3462, 0.962], ["Ti", 0.4282, 0.9779, 0.8337], ["O", 0.4911, 0.031, 0.6737], ["Hf", 0.1039, 0.4811, 0.8633], ["O", 0.8319, 0.6585, 0.6742], ["O", 0.9579, 0.9929, 0.6725], ["O", 0.163, 0.6781, 0.8532], ["O", 0.8495, 0.6526, 0.9577], ["O", 0.0062, 0.3555, 0.7663], ["O", 0.4374, 0.0788, 0.7959], ["Hf", 0.0919, 0.0773, 0.7563], ["Ti", 0.5481, 0.7706, 0.8226], ["O", 0.0719, 0.9197, 0.7832], ["O", 0.7887, 0.3388, 0.7261], ["O", 0.6304, 0.4602, 0.7301], ["Hf", 0.8774, 0.4779, 0.9276], ["O", 0.2602, 0.857, 0.7421], ["O", 0.2707, 0.4025, 0.9124], ["Ti", 0.157, 0.6446, 0.6948], ["O", 0.5074, 0.1691, 0.9098], ["Hf", 0.327, 0.0303, 0.9291], ["O", 0.0308, 0.4487, 0.9048], ["O", 0.9006, 0.9856, 0.7277], ["O", 0.8514, 0.6945, 0.7357], ["O", 0.6645, 0.8052, 0.6762], ["O", 0.1921, 0.264, 0.781], ["Hf", 0.6575, 0.1491, 0.9335], ["O", 0.1139, 0.252, 0.7268], ["O", 0.6575, 0.7336, 0.7284], ["Hf", 0.2146, 0.0987, 0.8603], ["O", 0.6657, 0.055, 0.7765], ["O", 0.9965, 0.6684, 0.9047], ["O", 0.6795, 0.4269, 0.8408], ["O", 0.2366, 0.5795, 0.7244], ["O", 0.4505, 0.4917, 0.6772], ["O", 0.7947, 0.6642, 0.7946], ["Hf", 0.615, 0.3382, 0.882], ["O", 0.723, 0.8489, 0.8359], ["O", 0.3874, 0.4802, 0.7336], ["Hf", 0.4556, 0.6628, 0.7081], ["O", 0.1398, 0.9248, 0.8987], ["O", 0.5388, 0.1577, 0.8482], ["O", 0.2803, 0.5302, 0.7875], ["O", 0.3405, 0.6715, 0.9585], ["O", 0.5061, 0.4331, 0.7912], ["O", 0.089, 0.929, 0.7213], ["Hf", 0.1983, 0.5188, 0.935], ["O", 0.6057, 0.7505, 0.7832], ["Ti", 0.0908, 0.7728, 0.8691], ["Ti", 0.3974, 0.5128, 0.8809], ["Hf", 0.1699, 0.2118, 0.9325], ["O", 0.0316, 0.5079, 0.6716], ["Ti", 0.1898, 0.4327, 0.7556], ["O", 0.0029, 0.999, 0.9568], ["O", 0.7321, 0.3585, 0.7886], ["O", 0.4853, 0.0425, 0.9602], ["O", 0.0309, 0.0148, 0.8439], ["O", 0.7292, 0.333, 0.9592], ["O", 0.5403, 0.6757, 0.9017], ["O", 0.0298, 0.5183, 0.9594], ["Hf", 0.6451, 0.5921, 0.7626], ["O", 0.4976, 0.0961, 0.7293], ["O", 0.6876, 0.3443, 0.6749], ["O", 0.5093, 0.842, 0.7348], ["Hf", 0.956, 0.1492, 0.6964], ["Hf", 0.3083, 0.3165, 0.7031], ["O", 0.78, 0.1136, 0.7258], ["Ti", 0.4656, 0.8145, 0.8965], ["Hf", 0.7196, 0.9263, 0.7545], ["Hf", 0.6572, 0.1674, 0.6978], ["O", 0.4942, 0.8709, 0.8568], ["O", 0.2195, 0.3914, 0.8519], ["Hf", 0.5412, 0.2829, 0.8108], ["O", 0.5243, 0.5078, 0.9594], ["O", 0.7669, 0.3028, 0.9019], ["Hf", 0.8343, 0.8133, 0.6999], ["O", 0.291, 0.1656, 0.733], ["O", 0.1928, 0.8266, 0.6768], ["O", 0.2989, 0.6232, 0.8926], ["O", 0.3215, 0.1649, 0.6755], ["O", 0.8173, 0.1701, 0.6705], ["O", 0.1723, 0.8664, 0.9581], ["O", 0.2569, 0.9468, 0.8477], ["Hf", 0.0504, 0.7618, 0.7546], ["O", 0.7179, 0.5067, 0.9099], ["O", 0.3614, 0.8813, 0.909], ["Hf", 0.826, 0.9846, 0.9291], ["Hf", 0.9984, 0.8186, 0.933], ["O", 0.8376, 0.8201, 0.9117], ["Hf", 0.8748, 0.5403, 0.8168], ["Hf", 0.3229, 0.4016, 0.812], ["O", 0.144, 0.2912, 0.6732], ["Hf", 0.8956, 0.8686, 0.8163], ["O", 0.0186, 0.623, 0.7854], ["O", 0.3417, 0.684, 0.6742], ["O", 0.0141, 0.6171, 0.7204], ["O", 0.4573, 0.5949, 0.8384], ["O", 0.6474, 0.974, 0.912], ["O", 0.2782, 0.1695, 0.902], ["Hf", 0.8065, 0.2574, 0.7639], ["O", 0.699, 0.8132, 0.9588], ["O", 0.4347, 0.8497, 0.8039], ["O", 0.9406, 0.4251, 0.8384], ["O", 0.2978, 0.1589, 0.9592], ["Hf", 0.6579, 0.6367, 0.9309], ["O", 0.9958, 0.1336, 0.9091], ["O", 0.3485, 0.2403, 0.8309], ["Hf", 0.296, 0.0097, 0.7071], ["O", 0.9471, 0.7267, 0.8428], ["O", 0.8888, 0.996, 0.7831], ["O", 0.482, 0.4145, 0.8816]]}, "definitions": "The barrier for holes is the channel's valence edge less the insulator's, and that for electrons is the insulator's conduction edge less the channel's. By our own rule, the glass's valence edge passes over one filled level for every 20 anions, which in oxides usually puts it 0.2 to 0.7 eV under the highest, and with nitrogen can put it further. Its conduction edge passes over up to as many empty levels that are spread over fewer than ten atoms.", "run_times": ["r²SCAN and HSE06 on the channel's crystal (4 atoms): 11 s on 16 vCPUs (Intel Xeon).", "melt, quench and vibrations of the glass with PET-MAD, 6 runs (105 atoms): 1,038 to 2,885 s each on 4 vCPUs (AMD EPYC, Intel Xeon).", "r²SCAN relaxation of the glass in the DFT code, 6 runs (105 atoms): 262 to 854 s each on 16 vCPUs (AMD EPYC, Intel Xeon).", "levels of the glass in the DFT code, once with HSE06 and twice with dielectric-dependent PBE0, 6 runs (105 atoms): 416 to 771 s each on 16 vCPUs (AMD EPYC, Intel Xeon).", "melt and quench of the insulator on the channel with PET-MAD, 10 runs (282 atoms): 707 to 2,225 s each on 16 vCPUs (AMD EPYC, Intel Xeon).", "r²SCAN relaxation of the stack in the DFT code, 10 runs (372 atoms): 356 to 1,303 s each on 16 vCPUs (AMD EPYC, Intel Xeon)."]}